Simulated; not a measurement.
{"film": "W", "face": "W(110)", "precursor": "W(C6H6)2", "co_reactants": ["chd"], "abbreviations": {"chd": "1,3-cyclohexadiene, C6H8", "C6H6": "benzene, C6H6"}, "about": "A calculated cycle of thermal atomic layer deposition (ALD), in growth on one face of the film itself, so it says nothing of nucleation on another material. Its values are calculated, and use a measurement only where they say so. The precursor and the process may never have been tried, and volatility wasn't calculated. * marks an adsorbed species, (g) a gas and (s) a solid. Formulas show which atoms are joined, and no multiple bonds.", "caveat": "In rev-vdW-DF2's tests of this slab with Cl, CO and an adatom, a finer k-mesh than the energies' moved an energy of adsorption by up to 0.04 eV (2.1%), a wider cell (where the site was the same) by 0.010 eV (0.5%), and more held layers by 0.02 eV (0.8%), where the percentages are of those energies' mean size.", "series": ["Thermal ALD on W(110) with chd, in which the metal's precursor changes", "Thermal ALD on W(110) from W(C6H6)2, in which the co-reactant changes", "Thermal ALD from W(C6H6)2 and chd, in which the film or its face changes"], "conditions": "W(C6H6)2 at 10 Pa for 2 s, then chd at 100 Pa for 10 s, each followed by 5 s in vacuum.", "method": {"slab": "The slab was cut from the crystal at rev-vdW-DF2's lattice (a = 3.172 Å), and is 6.7 Å thick, with its lowest 50% of atoms held.", "dft": "Plane-wave PAW DFT in our DFT code. Each adsorbed fragment and each step was calculated alone on a slab about 11 to 14 Å wide. Learned potentials proposed poses and paths, and rev-vdW-DF2 gave the structures and the adsorbates' harmonic vibrations. r²SCAN+rVV10, optB88-vdW and RPBE are single points on those. optB88-vdW is close kin to rev-vdW-DF2, so their agreement shows little. RPBE has no dispersion, and can leave a molecule unbound on those structures, which acts as a false barrier to its landing, so its kinetics means little for bulky precursors.", "network": "The steps were listed by rule: the loss of each ligand, the scissions of small fragments, chosen transfers of H and of ligands, and the ways to volatile products. A step outside that list may be faster. A metal complex or silane that any of our cycles doses is taken only in the pose in which it lands, even where a step makes it on the face. Some have a form that is lower by 0.2 to about 2 eV, so such a step can be far too slow. A larger ligand breaks down only by the one or two routes that a rough search with the learned potential PET-MAD found easiest, and takes H in one order. That choice matters: for one Ru precursor, adding other cycles' carbon fragments cut the growth 7 to 600 times, and the precursor's own deposition thousands of times.", "rates": "Harmonic transition-state theory, on the adsorbates' own modes less a saddle's lowest, with those under 50 cm⁻¹ raised to that, and ideal gases with their full entropy. There's no tunnelling, and equivalent paths count once. Diffusion and a molecule's landing in its adsorbed state are assumed to have no barrier. An atom joins or leaves a solid, with no barrier, as a bare adatom. On a flat face a lone one usually lies well above the solid, so the last ligand may leave more easily at a real step or island. A metal atom can also do so with one of the face's O, as at a kink, and in a further run with one halogen. Either can give etching, which may or may not be real. Where DFT's layers of a compound film's own elements, or of Al or Zn, gather into islands, atoms also pass straight between those and the solids, which can speed etching as well as growth, though a step's values are a lone adatom's. Other atoms first have to leave theirs.", "simulation": "Our own mean-field rate equations, with 15 sites a nm² and nothing fitted to measurements, ran from the clean face for up to 100 cycles. Residues can go on building up for thousands, so even a growth that isn't marked as still changing may later fall, or stop. By-products never return, one with a metal, Si or B but no C or H leaves no faster than its vapour pressure in that functional allows (where it isn't also a reactant, and the calculated solids and 100 Pa of O2 can make it up; RPBE's is often many powers of ten above the others', and can give false etching), and the face keeps its structure. In a cycle, residues stay on top and block the face, and a solid that their chemical potentials favour is only noted. The precursor was also run by itself, on the steps that all its cycles on this face share, and once more with its metal's carbides, nitrides, oxides and phosphides free to grow and one atomic layer of the film within reach. Any carbon of its own can also become graphite, with no barrier, in a third such run, and in no other. In those three its own O, and its N except on a nitride, are crowded as its other fragments are. No other solid has a surface of its own, so the model can miss the growth of an oxide that ends a real window. The cycles ended sooner only where they repeated exactly, or were very slow to integrate. Any others are marked as still changing if their deposit varied by over 5% plus 0.005 atoms a nm² in the last 30, unless they swing. A swing's mean can depend on the time steps. Bare foreign adatoms that are under 1e-20 a site name no solid, unless the face also holds islands of them, or bare carbon chains.", "crowding": "A fragment's binding weakens as in DFT's layers of it, or of one with the same two or more atoms other than H, and steeply beyond the densest, which a small cell can make too sharp for a large ligand. Any other, and NH3, is raised by the layer's spreading pressure times its van der Waals footprint, and if it's volatile by at most its binding. Any attraction in DFT's layers is left out, unless single atoms gather into islands. A gas with a calculated vapour pressure counts as volatile above 1e-4 Pa, a sharp switch that can itself start or stop the growth. Only this cycle's own layers lend their curves, so another cycle on this face may crowd the same fragment differently. A molecule that may lie on top of the layer takes almost no room, so one that evaporates slowly can pile up past a layer. A metal complex's saddle is raised as its reactants are, and any other by the mean of its two sides. There are no hydrogen bonds between unlike species, so NH3 and H2O are hindered too much. In 5678 of our rev-vdW-DF2 calculations of a fragment or a saddle in a layer of another, made after this rule was chosen, the mean rise was 0.52 eV, and 0.80 eV by this rule, whose mean error was 0.50 eV (77% of the rises' mean size). 40% of those layers were of O, CO, Cl or F, and 75% on pure metals. A full layer can jam, since a step's products need their whole size in it, which can give a false lack of growth. Growth can be very sensitive to those sizes: making one residue 7% smaller cut one cycle's a hundredfold, and giving fragments that differ only in H their own sizes, in place of one, moved some onsets by over 200 K, in several functionals alike. The model also assumes that H crowds only H, that bare metal atoms crowd only each other, that a co-reactant's own O, N, halogen, Si, B, Al or Zn species crowd only each other (but for O beside a halide or oxide precursor), and that all the rest crowd each other. In DFT's layers those groups do crowd each other. The assumption stands in for a real layer's defects and for reactions on top of it, so the groups' amounts can add up to more than a real face holds. One further run has a single group. Where a layer was calculated in two cells, and its lone fragment binds more strongly in the wider one than in the narrower, that gain is left out, as is any smaller repulsion."}, "checks_against_measurements": ["This model missed our pass mark against published processes (70% of each outcome right, and temperatures within 50 K, better than guessing their median and 75% in order). So did an earlier version, whose cases guided its changes. It ran at its own doses, on flat faces, and is fitted to no case, but wasn't built blind to any. Growth counted, self-limited or not, at any temperature that the paper tried, unless one foreign solid stayed favoured. The figures are rev-vdW-DF2's. Its new cases are too few for a pass. Of 6 processes that grew the metal, it grew it in 3, but all of those are just old cases with one more dose. In 6 that grew an oxide or a nitride, it grew no metal, but nothing else either. For 7 precursors, its temperatures of decomposition were a mean 219 K from the published ones (42% of the absolute temperature; +162 K with its sign), or 120 K (23%; +40 K) if their carbon can become graphite, against 85 K for guessing their median. Many of the published ones are only upper bounds, and one is disputed. On the old cases, which are no test of the changes, it grew the metal in 19 of the 24 that did (RPBE in 4, and rev-vdW-DF2 in 2 if every adsorbate crowds every other), and wrongly in 3 of the 11 that didn't. It was off by 78 K (16%; +58 K) in 18 lowest reported temperatures of growth, against 47 K for guessing, and by 267 K (50%; +255 K) in 8 of decomposition, or 126 K (24%; +37 K) with graphite, against 86 K. Temperatures outside 50 to 650 °C count as those ends, and without graphite 9 of the 15 precursors didn't decompose below 650 °C. Most of the processes that grew the metal burn the ligands of Ru, Rh or Ir, and none confirms the model's growth from a chloride, or of a silicide or an aluminide.", "The model also missed our pass mark on published processes for Co, Cu, Ni, Pt, W and four nitrides, with no silicide or aluminide among them. They were listed beforehand, but the model was then changed after runs on closely related cycles, and a few weren't calculated. In rev-vdW-DF2 it grew the metal in 13 of 15 that did (7 if every adsorbate crowds every other, and 4 in RPBE), though two of those were only a Cu precursor's own decomposition. The count stayed at 13 until more of nitrogen's steps were added, which made it 14, but that came after these results had been seen, so the gain is no test. It grew the metal in just 2 of 12 more that had been set aside as poorer tests. It grew a conducting nitride in 2 of 10 that did, and only from 450 °C. Of 28 that gave an oxide, another nitride or nothing, it wrongly grew the conductor in 11 (4 with that crowding), and nothing in 14. With O₂ or O₃ as the only co-reactant, all 12 processes of Co, Cu, Ni and W really gave oxides, but it gave the metal in 7. It was off by a mean 122 K (23% of the absolute temperature; +89 K with its sign) in 11 lowest reported temperatures of growth, most of all on the nitrides, against 79 K for guessing their median. In 11 temperatures of decomposition, many only bounds and none on Cu or Ni, it was off by 264 K (51%; +264 K), or 135 K (26%; +84 K) with graphite, against 66 K. Those figures count as 650 °C the 2 that didn't grow below that, and the 7 that didn't decompose (1 with graphite).", "Against the tabulated enthalpies of 26 whole reactions of 12 precursors (halides, carbonyls and RuO₄), for each molecule of precursor, the mean absolute error was 1.57 eV (47% of the mean size) in rev-vdW-DF2, 1.59 (47%) in r²SCAN+rVV10, 1.94 (57%) in optB88-vdW and 1.76 (52%) in RPBE. Every one was too far uphill in every method, so the methods' spread doesn't show this error. VASP repeated three of them in all but RPBE, and was a further 0.05 to 0.36 eV uphill (2% to 13% of the error). In rev-vdW-DF2, 93 differences between them of over 0.3 eV (5.1 on average) were 15% off, and 95% had the right sign. So rev-vdW-DF2 missed our pass mark (0.5 eV and 15%). For 3 that burn two precursors' ligands, the mean absolute error was 5.53 eV (8.9% of the mean size) in rev-vdW-DF2, 4.46 (7.1%) in r²SCAN+rVV10, 5.67 (9.1%) in optB88-vdW and 4.88 (7.8%) in RPBE. So rev-vdW-DF2 missed our pass mark (the same).", "Against 15 barriers of small molecules on Ru, Rh, Ir and NiAl, derived from measurements (three are those of functionals that match molecular beams, one of them RPBE), the mean absolute error was 0.41 eV (46% of the mean size) in rev-vdW-DF2, 0.50 (55%) in r²SCAN+rVV10, 0.35 (39%) in optB88-vdW and 0.16 (18%) in RPBE. On average rev-vdW-DF2 put the 7 from the gas 0.56 eV (77%) too low, the 5 splittings on the surface 0.29 eV (31%) too low and the 3 recombinations 0.28 eV (22%) too high. In rev-vdW-DF2, 29 differences between them of over 0.2 eV (0.87 on average) were 58% off, and 86% had the right sign. So rev-vdW-DF2 missed our pass mark (0.2 eV and 25%, with differences under 50% off and 85% right in sign). RPBE met it. Trends between faces are barely tested. No measured case had a halogen, a precursor or a large ligand, or was on Mo or a silicide.", "Against 9 binding energies of H, O and small molecules on Ru, Rh and Ir, derived from measurements, the mean absolute error was 0.33 eV (29% of the mean size) in rev-vdW-DF2, 0.49 (43%) in r²SCAN+rVV10, 0.33 (29%) in optB88-vdW and 0.29 (25%) in RPBE. In rev-vdW-DF2, all of them were too strong. RPBE's error is mostly that of NH₃ and two alkanes, which it binds too weakly or not at all. In rev-vdW-DF2, 7 differences between them of over 0.2 eV (0.61 on average) were 25% off, and 100% had the right sign. So rev-vdW-DF2 missed our pass mark (0.2 eV and 25%, with differences under 50% off and 85% right in sign). Trends between faces are barely tested. No measured case had a halogen, a precursor or a large ligand, or was on Mo or a compound."], "this_network": {"fragments": 44, "steps": {"with a saddle": 54, "with an estimated top": 2}, "layers": 7}, "how_steps_are_given": "Each functional's list is the reaction energy and the barrier (electronic, in eV), and log10 of the rate constant per second at 200, 300 and 400 °C. All are for the bare face, and count from reactants that lie apart, so crowding changes them. A rate is the constant times each reactant's coverage, and a landing's is for one site at its dose's pressure. The bonds and the prefactor are rev-vdW-DF2's, and the prefactor goes with the electronic barrier at 300 °C. The lists of fastest steps rank only scissions, chosen transfers and desorption, and not additions or most other reverse steps, which may be faster.", "cycle": {"simulation": "rev-vdW-DF2's at 400 °C", "outcome": "no growth of W, with solid WC favoured", "route": "A closed route for one unit of film, which doesn't run at any useful rate. It's pieced together from the commonest steps in any of that simulation's cycles, with a preference for taking up a co-reactant and for ordinary by-products. On balance this route takes up no chd.", "net": {"reaction": "W(C6H6)2(g) → W(s) + 2 C6H6(g)", "electronic energy, and free energy at 200, 300 and 400 °C with each gas at 1 bar, in eV": {"rev-vdW-DF2": [-2.49, -3.23, -3.38, -3.54], "r²SCAN+rVV10": [-2.58, -3.31, -3.47, -3.62], "optB88-vdW": [-2.61, -3.34, -3.49, -3.65], "RPBE": [-2.88, -3.61, -3.77, -3.92]}, "agreement": "The functionals agree on the sign at 300 °C, where they differ by up to 0.39 eV, or 11% of its mean size.", "by_other_methods": {"about": "Enthalpy at 298 K, partly from measurement. The gases and the solid's free atoms are in each method, in Gaussians, with rev-vdW-DF2's vibrations. The atoms condense by their elements' measured enthalpies of sublimation (CRC Handbook, 2000), and a compound forms from its elements in rev-vdW-DF2. It has no spin–orbit coupling, whose lowering of a heavy atom would put deposition further downhill. No rate or simulation uses it. Against the tabulated enthalpies of 12 reductions of gaseous halides and oxides by H₂, the mean absolute error was 0.46 eV (20% of the mean size) in ωB97M-V, 0.55 (23%) in ωB97M(2) and 0.35 (15%) in CCSD(T). So ωB97M-V missed our pass mark (0.5 eV and 15%). On the 26 reactions by which the slabs' methods were checked, the mean absolute error was 0.72 eV (21% of the mean size) in ωB97M-V, 0.85 (25%) in ωB97M(2) and 0.32 (9.4%) in CCSD(T). On the 3 that burn ligands, the mean absolute error was 1.68 eV (2.7% of the mean size) in ωB97M-V, 1.68 (2.7%) in ωB97M(2) and 0.32 (2.1%) in CCSD(T) (on the 1 that gave a value). No scored case had Rh or Ir.", "enthalpy_at_25_°C_eV": {"CCSD(T)": -2.23, "ωB97M-V": -2.88, "ωB97M(2)": -1.69}}}, "doses": [{"dose": "W(C6H6)2", "sum": "W(C6H6)2(g) → W(s) + 2 C6H6(g)", "steps": [{"step": "W(C6H6)2(g) → W(C6H6)2*", "rev-vdW-DF2": [-1.89, 0.0, 3.6, 3.6, 3.6], "r²SCAN+rVV10": [-2.2, 0.0, 3.6, 3.6, 3.6], "optB88-vdW": [-1.69, 0.0, 3.6, 3.6, 3.6], "RPBE": [-0.03, 0.0, 1.2, 1.1, 1.2]}, {"step": "W(C6H6)2* → W(cyclo[CCHCHCHCHCH])(C6H6)* + H*", "rev-vdW-DF2": [-4.67, 0.62, 7.3, 8.2, 8.9], "r²SCAN+rVV10": [-5.17, 0.58, 7.7, 8.6, 9.2], "optB88-vdW": [-4.54, 0.68, 6.7, 7.7, 8.4], "RPBE": [-3.76, 0.66, 7.0, 7.9, 8.6], "bonds_at_the_saddle": "C–H 1.58 Å", "log10_prefactor": 13.7}, {"step": "W(cyclo[CCHCHCHCHCH])(C6H6)* → W(C6H6)* + cyclo[CCHCHCHCHCH]*", "rev-vdW-DF2": [0.29, 0.99, 2.4, 4.4, 5.8], "r²SCAN+rVV10": [0.24, 1.16, 0.7, 3.0, 4.6], "optB88-vdW": [0.33, 0.84, 4.1, 5.8, 7.0], "RPBE": [0.33, 0.49, 7.8, 8.9, 9.6], "bonds_at_the_saddle": "W–C 3.14 Å", "log10_prefactor": 13.2}, {"step": "W(C6H6)* → W* + C6H6*", "rev-vdW-DF2": [-0.04, 0.43, 8.0, 8.9, 9.5], "r²SCAN+rVV10": [-0.08, 0.52, 6.9, 8.0, 8.8], "optB88-vdW": [-0.1, 0.33, 9.0, 9.7, 10.2], "RPBE": [-0.19, 0.36, 8.7, 9.5, 10.0], "bonds_at_the_saddle": "W–C 3.37 Å", "log10_prefactor": 12.6}, {"step": "cyclo[CCHCHCHCHCH]* + H* → C6H6*", "rev-vdW-DF2": [0.04, 0.88, 4.3, 5.9, 7.1], "r²SCAN+rVV10": [0.09, 1.0, 3.0, 4.8, 6.1], "optB88-vdW": [0.04, 4.0, 5.7, 6.9], "RPBE": [0.03, 0.92, 3.9, 5.6, 6.8], "bonds_at_the_saddle": "C–H 1.68 Å", "log10_prefactor": 13.6}, {"step": "C6H6* → C6H6(g)", "times": "2", "rev-vdW-DF2": [2.53, 2.53, -10.4, -5.7, -2.4], "r²SCAN+rVV10": [2.95, 2.95, -14.9, -9.3, -5.5], "optB88-vdW": [2.29, 2.29, -7.8, -3.5, -0.6], "RPBE": [0.97, 0.97, 6.2, 8.0, 9.3], "log10_prefactor": 16.6}, {"step": "W* → W(s)", "reaction_energy_eV": {"rev-vdW-DF2": -1.3, "r²SCAN+rVV10": -1.36, "optB88-vdW": -1.22, "RPBE": -1.2}}]}]}, "competing_reactions": {"fastest_steps_of_each_reactant_and_ligand": {"W(C6H6)2*": [{"step": "W(C6H6)2* → W(cyclo[CCHCHCHCHCH])(C6H6)* + H*", "values": "as above"}, {"step": "W(C6H6)2* → W(C6H6)* + C6H6*", "note": "Its top isn't a converged saddle, but is held where a learned potential's was.", "rev-vdW-DF2": [-4.34, 2.4, 4.0, 5.1], "r²SCAN+rVV10": [-4.84, 0.85, 3.0, 4.5, 5.5], "optB88-vdW": [-4.17, 0.89, 2.6, 4.1, 5.2], "RPBE": [-3.4, 0.77, 3.9, 5.2, 6.2], "log10_prefactor": 12.0}, {"step": "W(C6H6)2* → W(C6H6)2(g)", "rev-vdW-DF2": [1.89, 1.89, -4.3, -0.8, 1.7], "r²SCAN+rVV10": [2.2, 2.2, -7.7, -3.6, -0.7], "optB88-vdW": [1.69, 1.69, -2.2, 1.0, 3.2], "RPBE": [0.03, 0.03, 13.0, 13.1, 13.1], "log10_prefactor": 15.8}], "chd*": [{"step": "chd* → cyclo[CH2CHCHCHCHCH]* + H*", "rev-vdW-DF2": [-0.61, 0.22, 11.7, 12.0, 12.2], "r²SCAN+rVV10": [-0.75, 0.26, 11.3, 11.7, 12.0], "optB88-vdW": [-0.53, 0.22, 11.7, 12.0, 12.3], "RPBE": [-0.51, 0.22, 11.7, 12.0, 12.3], "bonds_at_the_saddle": "C–H 1.48 Å", "log10_prefactor": 14.0}, {"step": "chd* → chd(g)", "rev-vdW-DF2": [2.73, 2.73, -11.1, -6.0, -2.4], "r²SCAN+rVV10": [3.2, 3.2, -16.1, -10.1, -5.9], "optB88-vdW": [2.49, 2.49, -8.6, -3.9, -0.6], "RPBE": [1.13, 1.13, 5.9, 8.1, 9.6], "log10_prefactor": 18.0}], "C6H6*": [{"step": "C6H6* → cyclo[CCHCHCHCHCH]* + H*", "rev-vdW-DF2": [-0.04, 0.84, 5.8, 7.1, 8.1], "r²SCAN+rVV10": [-0.09, 5.1, 6.5, 7.6], "optB88-vdW": [-0.04, 0.87, 5.5, 6.9, 7.9], "RPBE": [-0.03, 0.89, 5.3, 6.7, 7.7], "bonds_at_the_saddle": "C–H 1.68 Å", "log10_prefactor": 14.5}, {"step": "C6H6* → CHCHCHCHCHCH*", "rev-vdW-DF2": [-0.45, 0.97, 3.1, 4.8, 6.0], "r²SCAN+rVV10": [-0.64, 0.99, 2.8, 4.6, 5.8], "optB88-vdW": [-0.32, 1.0, 2.7, 4.5, 5.7], "RPBE": [-0.34, 1.0, 2.7, 4.4, 5.7], "bonds_at_the_saddle": "C–C 1.96 Å", "log10_prefactor": 13.3}, {"step": "C6H6* → C6H6(g)", "values": "as above"}]}, "the_precursor_alone": {"about": "One dose and purge of the precursor on the clean face at 400 °C, in rev-vdW-DF2's simulation.", "gases_given_off_less_taken_up_per_nm2": {"H2(g)": 7.0, "W(C6H6)2(g)": -1.5, "C6H6(g)": 0.73}, "left_on_each_nm2": {"C2*": 7.0}, "one_of_its_routes": "W(C6H6)2(g) → W(s) + C6H6(g) + 3 H2(g) + 3 C2*", "steps": [{"step": "W(C6H6)2(g) → W(C6H6)2*", "values": "as above"}, {"step": "W(C6H6)2* → W(cyclo[CCHCHCHCHCH])(C6H6)* + H*", "values": "as above"}, {"step": "W(cyclo[CCHCHCHCHCH])(C6H6)* → W(C6H6)* + cyclo[CCHCHCHCHCH]*", "values": "as above"}, {"step": "W(C6H6)* → W* + C6H6*", "values": "as above"}, {"step": "C6H6* → C6H6(g)", "values": "as above"}, {"step": "cyclo[CCHCHCHCHCH]* → CHCHCHCHCCH*", "rev-vdW-DF2": [-1.36, 0.68, 6.4, 7.5, 8.3], "r²SCAN+rVV10": [-1.63, 0.62, 7.0, 8.0, 8.8], "optB88-vdW": [-1.19, 0.76, 5.5, 6.8, 7.7], "RPBE": [-1.3, 0.73, 5.8, 7.0, 7.9], "bonds_at_the_saddle": "C–C 1.99 Å", "log10_prefactor": 13.5}, {"step": "CHCHCHCHCCH* → CHCCHCHCCH* + H*", "rev-vdW-DF2": [-1.1, 0.47, 8.9, 9.7, 10.2], "r²SCAN+rVV10": [-1.24, 0.48, 8.9, 9.7, 10.2], "optB88-vdW": [-1.13, 0.5, 8.7, 9.5, 10.0], "RPBE": [-1.23, 0.54, 8.2, 9.1, 9.8], "bonds_at_the_saddle": "C–H 1.46 Å", "log10_prefactor": 13.9}, {"step": "CHCCHCHCCH* → CHCCHCHC* + CH*", "rev-vdW-DF2": [-0.09, 1.0, 3.0, 4.8, 6.1], "r²SCAN+rVV10": [-0.24, 0.99, 3.1, 4.9, 6.2], "optB88-vdW": [-0.05, 1.05, 2.4, 4.3, 5.7], "RPBE": [-0.01, 1.13, 1.5, 3.6, 5.0], "bonds_at_the_saddle": "C–C 2.05 Å", "log10_prefactor": 13.6}, {"step": "CHCCHCHC* → CCHCHC* + CH*", "rev-vdW-DF2": [-0.34, 0.93, 4.2, 5.8, 7.0], "r²SCAN+rVV10": [-0.53, 0.94, 4.1, 5.8, 6.9], "optB88-vdW": [-0.33, 0.95, 4.0, 5.7, 6.9], "RPBE": [-0.42, 0.95, 4.0, 5.7, 6.9], "bonds_at_the_saddle": "C–C 2.03 Å", "log10_prefactor": 14.0}, {"step": "CCHCHC* → CCHCC* + H*", "rev-vdW-DF2": [-0.03, 0.98, 3.6, 5.2, 6.4], "r²SCAN+rVV10": [-0.11, 1.03, 3.1, 4.8, 6.0], "optB88-vdW": [0.05, 1.07, 2.7, 4.5, 5.7], "RPBE": [0.05, 1.08, 2.6, 4.4, 5.6], "bonds_at_the_saddle": "C–H 1.41 Å", "log10_prefactor": 13.9}, {"step": "CCHCC* → CHC* + C2*", "rev-vdW-DF2": [-1.31, 0.26, 10.4, 10.8, 11.1], "r²SCAN+rVV10": [-1.62, 0.16, 11.5, 11.7, 11.9], "optB88-vdW": [-1.29, 0.31, 9.8, 10.4, 10.7], "RPBE": [-1.33, 0.33, 9.7, 10.2, 10.6], "bonds_at_the_saddle": "C–C 1.80 Å", "log10_prefactor": 13.1}, {"step": "CHC* → C2* + H*", "rev-vdW-DF2": [-0.15, 1.0, 3.8, 5.5, 6.7], "r²SCAN+rVV10": [-0.28, 1.04, 3.5, 5.2, 6.4], "optB88-vdW": [-0.13, 1.04, 3.5, 5.2, 6.4], "RPBE": [-0.12, 1.08, 3.0, 4.9, 6.1], "bonds_at_the_saddle": "C–H 1.61 Å", "log10_prefactor": 14.3}, {"step": "CH* → C* + H*", "times": "2", "rev-vdW-DF2": [0.11, 1.28, 0.6, 2.8, 4.4], "r²SCAN+rVV10": [0.01, 1.27, 0.7, 2.9, 4.4], "optB88-vdW": [0.17, 1.33, 0.1, 2.3, 4.0], "RPBE": [0.25, 1.32, 0.2, 2.5, 4.1], "bonds_at_the_saddle": "C–H 1.58 Å", "log10_prefactor": 14.1}, {"step": "2 C* → C2*", "rev-vdW-DF2": [-0.17, 1.71, -4.8, -1.7, 0.5], "r²SCAN+rVV10": [-0.07, 1.87, -6.5, -3.1, -0.7], "optB88-vdW": [-0.24, 1.65, -4.1, -1.1, 1.0], "RPBE": [-0.37, 1.5, -2.5, 0.2, 2.2], "bonds_at_the_saddle": "C–C 2.04 Å", "log10_prefactor": 13.4}, {"step": "2 H* → H2*", "times": "3", "rev-vdW-DF2": [1.03, 1.07, 2.5, 4.6, 6.0], "r²SCAN+rVV10": [1.21, 1.23, 0.6, 3.0, 4.8], "optB88-vdW": [1.0, 1.05, 2.8, 4.7, 6.1], "RPBE": [1.01, 1.06, 2.7, 4.7, 6.1], "bonds_at_the_saddle": "H–H 1.05 Å", "log10_prefactor": 14.0}, {"step": "H2* → H2(g)", "times": "3", "rev-vdW-DF2": [0.43, 0.43, 10.3, 11.0, 11.5], "r²SCAN+rVV10": [0.58, 0.58, 8.8, 9.7, 10.4], "optB88-vdW": [0.37, 0.37, 11.0, 11.5, 11.9], "RPBE": [0.25, 0.25, 12.2, 12.6, 12.8], "log10_prefactor": 14.8}, {"step": "W* → W(s)", "values": "as above"}]}, "by_thermodynamics": {"about": "Each reactant's most favourable overall reaction by itself or with the film, whatever its rate, among the calculated solids and this network's gases, by rev-vdW-DF2's free energy at 300 °C.", "W(C6H6)2": {"reaction": "11 W(s) + W(C6H6)2(g) → 12 WC(s) + 6 H2(g)", "electronic energy, and free energy at 200, 300 and 400 °C with each gas at 1 bar, in eV": {"rev-vdW-DF2": [-8.59, -12.39, -12.88, -13.36], "r²SCAN+rVV10": [-8.09, -11.89, -12.38, -12.86], "optB88-vdW": [-8.11, -11.91, -12.4, -12.88], "RPBE": [-4.4, -8.21, -8.69, -9.18]}, "agreement": "The functionals agree on the sign at 300 °C, where they differ by up to 4.19 eV, or 36% of its mean size."}, "chd": {"reaction": "6 W(s) + chd(g) → 6 WC(s) + 4 H2(g)", "electronic energy, and free energy at 200, 300 and 400 °C with each gas at 1 bar, in eV": {"rev-vdW-DF2": [-3.24, -5.51, -5.78, -6.07], "r²SCAN+rVV10": [-2.88, -5.15, -5.43, -5.71], "optB88-vdW": [-2.98, -5.25, -5.52, -5.81], "RPBE": [-1.02, -3.29, -3.57, -3.85]}, "agreement": "The functionals agree on the sign at 300 °C, where they differ by up to 2.21 eV, or 44% of its mean size."}}, "decomposition_in_the_gas": {"method": "Single points in Gaussian bases in our DFT code, on PBE0-D3(BJ) structures, for the single steps that a search with the learned potential OrbMol-v2 found likeliest. Saddles have transition-state theory's rates, and bonds that break without one a ceiling, from rejoining at every collision. The rates are for 10 Pa of the vapour in 100 Pa of N2, and are forward ones alone, so less is lost where the products rejoin. Surfaces, chains and routes of several steps aren't counted, and can be far faster. Against 5 measured rates of silanes' and aluminium alkyls' eliminations at high pressure, the rates were off by a mean factor of 18.1 in ωB97M-V, 19.8 in PBE0-D3(BJ) and 86.0 in r²SCAN-D4. As free-energy barriers, in ωB97M-V, 8 differences between them of over 0.2 eV (0.68 on average) were 29% off, and 100% had the right sign. So ωB97M-V missed our pass mark (tenfold, with differences under 50% off and 85% right in sign). No transition metal's rate was checked, nor the slowing at low pressure. These rates aren't in the simulation.", "W(C6H6)2": {"fastest_at_400_°C": "W(C6H6)2 → W(C6H6) + C6H6", "log10 of a ceiling on the calculated channels' forward rate per second at 200, 300 and 400 °C": {"ωB97M-V": [-22.9, -15.5, -10.2], "PBE0-D3(BJ)": [-22.8, -15.4, -10.2], "r²SCAN-D4": [-22.5, -15.1, -10.0], "ωB97M(2)": [-27.0, -18.9, -13.1]}}, "chd": {"fastest_at_400_°C": "chd → cyclo[CH2CHCHCHCHCH] + H", "doubts": ["A molecule with a ring or a multiple bond often falls apart fastest by a shift of hydrogen, a retro-ene step or its ring's opening, which the total lacks."], "log10 of a ceiling on the calculated channels' forward rate per second at 200, 300 and 400 °C": {"ωB97M-V": [-17.9, -11.9, -7.6], "PBE0-D3(BJ)": [-15.8, -10.2, -6.2], "r²SCAN-D4": [-14.8, -9.3, -5.4], "ωB97M(2)": [-18.4, -12.3, -7.9], "CCSD(T)": [-18.5, -12.3, -8.0]}}}}, "simulated_growth": {"about": "Simulated every 25 °C. Growth is the metal's atoms a nm² in the last cycle, and counts from 0.15. It's unlimited, as in chemical vapour deposition, if it's over 30 or if a dose of the precursor by itself still deposits over a quarter as much after 200 to 1,900 s of it, on the shared steps, which lack any traps or routes that this cycle's add. That deposit may then still be changing, by tenfold or more. What one reactant deposits otherwise is named at about that share, and etching is a net loss of the metal. Such rates assume an endless supply of gas. Self-limited growth needn't be saturated, since the cycle may clear the residues that stop a reactant by itself. A window is where growth is self-limited, the metal's share of the deposit is within 9 at.% of the film's, the precursor doesn't go on depositing with its residues, and no foreign solid is named. One is named only if it's favoured at the end of every dose (in unlimited growth, of the precursor's), among the elements and the incomplete set of compounds, nearly all binary, that were calculated. The face also has to hold over one atom a nm² of each of its foreign elements, even if only in whole ligands, so a solid may be favoured within a window too. Of several, the one that gains most for each of its atoms is named, though another may be more stable. All four functionals put every checked deposition from a halide, a carbonyl or RuO4 too far uphill, by about half of its enthalpy's mean size, so a lack of growth, or etching, may be false even where they agree.", "doubt": "The precursor's carbon has no sink in the model's main runs, so any that stays shuts the face, and limits the growth by assumption. A lack of deposition by the precursor alone, or a window's upper end, is therefore no sign that it's stable. In the other limit, if its carbon can also become graphite with no barrier, which may be too easy, the precursor alone first goes on depositing at 200 °C in rev-vdW-DF2. Only bare C atoms and chains become graphite, so any other fragments can jam the face, and delay that by over 100 K. ", "rev-vdW-DF2": {"outcomes": {"50 to 175 °C": "no growth of W, with solid WC favoured", "200 °C": "no growth of W, with solid C favoured", "225 °C": "no growth of W, with solid WC favoured", "250 to 275 °C": "no growth of W, with solid C favoured", "300 to 475 °C": "no growth of W, with solid WC favoured", "500 to 650 °C": "no growth of W, with solid C favoured"}, "°C": [100, 150, 200, 250, 300, 350, 400], "W in a cycle": [0, 0, 0, 0, 0, 0, 0], "W from the precursor alone, with no sink for its carbon": [0, 0, 0, 0, 0, 0, 0], "W from the precursor alone, if its residues can form solids, and its carbon graphite, with no barrier": [0, 0, 3.9, 260, 720, 500, 290], "C left in broken ligands by its first dose": [8.3, 8.3, 8.3, 15, 14, 14, 14], "at_400_°C_where_the_cycles_give_no_growth": {"left_on_each_nm2": {"C2*": 7.0}, "most_limiting_step": "The face is still slowly filling with C, of which the doses remove less than they bring."}}, "r²SCAN+rVV10": {"outcomes": {"50 °C": "no growth of W", "75 to 475 °C": "no growth of W, with solid WC favoured", "500 °C": "no growth of W, with solid C favoured", "525 °C": "no growth of W, with solid WC favoured", "550 to 650 °C": "no growth of W, with solid C favoured"}, "°C": [100, 150, 200, 250, 300, 350, 400], "W in a cycle": [0, 0, 0, 0, 0, 0, 0], "W from the precursor alone, with no sink for its carbon": [0, 0, 0, 0.021, 0, 0, 0], "W from the precursor alone, if its residues can form solids, and its carbon graphite, with no barrier": [0, 0, 0.024, 1.6, 90, 140, 100], "C left in broken ligands by its first dose": [8.3, 8.3, 8.3, 12, 13, 14, 14], "at_400_°C_where_the_cycles_give_no_growth": {"left_on_each_nm2": {"C2*": 7.0}, "most_limiting_step": "The face is still slowly filling with C, of which the doses remove less than they bring."}}, "optB88-vdW": {"outcomes": {"50 to 100 °C": "no growth of W, with solid WC favoured", "125 to 650 °C": "no growth of W, with solid C favoured"}, "°C": [100, 150, 200, 250, 300, 350, 400], "W in a cycle": [0, 0, 0, 0, 0, 0, 0], "W from the precursor alone, with no sink for its carbon": [0, 0, 0, 0, 0, 0, 0], "W from the precursor alone, if its residues can form solids, and its carbon graphite, with no barrier": [0, 1.4, 15, 140, 180, 120, 79], "C left in broken ligands by its first dose": [8.3, 14, 14, 14, 13, 13, 13], "at_400_°C_where_the_cycles_give_no_growth": {"left_on_each_nm2": {"C2*": 7.0, "C*": 0.051}, "most_limiting_step": "The face is still slowly filling with C, of which the doses remove less than they bring."}}, "RPBE": {"outcomes": {"50 °C": "no growth of W", "75 °C": "no growth of W, with solid WC favoured", "100 to 125 °C": "no growth of W, with solid C favoured", "150 to 650 °C": "no growth of W, with solid WC favoured"}, "°C": [100, 150, 200, 250, 300, 350, 400], "W in a cycle": [0, 0, 0, 0, 0, 0, 0.0054], "W from the precursor alone, with no sink for its carbon": [0, 0, 0, 0, 0, 0, 0.0057], "W from the precursor alone, if its residues can form solids, and its carbon graphite, with no barrier": [0, 0, 0, 0, 0, 0, 0.0057], "C left in broken ligands by its first dose": [0, 0, 0, 0.0078, 0.019, 0.04, 0.078], "at_400_°C_where_the_cycles_give_no_growth": {"left_on_each_nm2": {"C2*": 5.1, "C*": 0.068}, "most_limiting_step": "The face is still slowly filling with C, of which the doses remove less than they bring."}}, "rev-vdW-DF2, if every adsorbate crowds every other": {"50 to 225 °C": "no growth of W, with solid WC favoured", "250 to 275 °C": "no growth of W, with solid C favoured", "300 to 625 °C": "no growth of W, with solid WC favoured", "650 °C": "no growth of W, with solid C favoured"}}, "one_simulated_cycle": {"about": "Cycle 100 of rev-vdW-DF2's simulation at 400 °C, on each nm². Only the largest amounts are given.", "doses": [{"dose": "W(C6H6)2", "gases_given_off_less_taken_up": {}, "left_after_its_purge": {"C2*": 7.0}}, {"dose": "chd", "gases_given_off_less_taken_up": {"chd(g)": -0.22, "C6H6(g)": 0.22, "H2(g)": 0.22}, "left_after_its_purge": {"C2*": 7.0}}]}, "simulated_window_up_to_400_°C": {"rev-vdW-DF2": "none", "r²SCAN+rVV10": "none", "optB88-vdW": "none", "RPBE": "none", "agreement": "No functional has one.", "rev-vdW-DF2, if every adsorbate crowds every other": "none"}}